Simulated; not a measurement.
{"material": "Er₃Si₅ on InAs(001)", "family": "semiconductors under one contact", "design": {"semiconductor": "InAs", "face": "(001)", "contact": "Er3Si5"}, "name": "Er₃Si₅ on InAs(001)", "semiconductor": "InAs", "semiconductor_face": "(001)", "contact": "Er3Si5", "contact_structure": "AlB₂ type with ordered vacancies", "contact_space_group": "P-62m", "spin": "none, so any magnetic order is left out", "terminating_element": null, "segregated_element": null, "method": "Periodic cells of alternating semiconductor and contact, each with two interfaces and its own orientation of the contact, which takes the strain. The learned potential PET-MAD chose each cell's endings and arrangement. Our DFT code then relaxed all but the semiconductor's middle in r²SCAN (PAW, 480 eV). A barrier joins r²SCAN's Fermi level to the bulk's HSE06 band edges through the electrostatic potential in that middle, with spin–orbit coupling in the valence edge. It and the interface energy are means of the cell's two interfaces. The interface energy is against the bulk semiconductor and the strained contact, whose strain energy is the learned potential's, at the chemical potentials given, which are in the middle of any range that is left free, and against the pure element for any added atoms. That with no reservoir has each cell at the potentials that favour it least, of those that the two crystals allow. A relaxation has settled once its forces are under 0.12 eV/Å and the next step promises under 0.03 eV, or once they are under 0.35 eV/Å and two steps have gained under 0.03 eV.", "check_against_measurements": {"summary": "The calculated electron barriers were compared with 84 published values, for cleanly laid metals and a few silicides on 16 semiconductors, and their difference between two semiconductors under one contact was 0.42 eV off (root mean square), or 0.38 eV without two partly finished cases. Diamond, SiC, GaN and ZnO were then set aside, as their barriers had been 0.6 to 1.2 eV off in separate checks of changing the contact, and on the other eleven it was 0.30 eV off, against 0.58 eV for predicting none, with barriers that were 0.16 eV too low on average, and nearly 0.4 eV on ZnS, ZnTe and CdTe. The difference between two contacts on one III–V crystal was worse than predicting none, and so was that between two nitrides or other such compounds on Si or Ge. On Ge, counting a later comparison, six of the seven contacts that were calculated under 0.35 eV measure 0.49 to 0.60. The ordered alloys, InAs, GaSb, AlSb, AlP, BP, BAs, BeTe, CdSe, the polar faces of CdS, compound contacts on any of these but Si and Ge, hole barriers, interface energies and the effect of changing the face are unchecked.", "properties": {"electron barrier": {"bar": "missed, with an error in a change of 0.42 eV, against a bar of 0.40 and 1.50 for predicting no change, once two partly finished cases are counted", "least_change_taken_as_resolved": "0.45 eV"}}, "failed": {"a barrier's change between two contacts on one III–V crystal": "an error in a change of 0.22 eV, against a bar of 0.40 and 0.17 for predicting no change", "a barrier's change between two nitrides or other such compounds on Si or Ge": "an error in a change of 0.36 eV, against a bar of 0.40 and 0.26 for predicting no change"}}, "known_limit": "Where our DFT code holds a lanthanide's 4f shell in the core, it uses pslibrary's PAW files with an added f projector. That projector was set by agreement with VASP, so a repeat in VASP isn't wholly independent.", "notes": ["arsenic's chemical potential is against its layers as r²SCAN relaxed them, which lie much further apart than in grey arsenic", "the 4f electrons of Er are held in the core, as for a trivalent atom", "every interface is clean and at 0 K; the search lets the outer 3 to 4 Å of each crystal mix, which for a reactive metal can take up most or all of the contact, as that may be only 11 Å thick", "the search is short and can miss the lowest arrangement, and the barriers have no image lowering or band bending", "the k-mesh is shifted to leave out the zone's centre, so states at a band's very edge aren't sampled; a negative barrier means that the Fermi level lies in the band, and its size is rough", "VASP supplied the band edges' small steps from the k-mesh to the true extrema, and the spin–orbit shift", "the learned potential was given Y in place of Er"], "caution": "Some of these results are doubtful; see the notes after them.", "electron_barrier_eV": -0.53, "hole_barrier_eV": 0.78, "hse06_band_gap_eV": 0.25, "interface_energy_J_per_m2": 0.16, "interface_energy_with_no_reservoir_J_per_m2": 0.84, "values_are": "means over the cells", "cells_without_a_result": 0, "barrier_standard_error_eV": 0.21, "barrier_standard_error_is": "from these cells' scatter", "chemical_potentials_against_the_elements_eV": {"In": -0.39, "As": -0.39, "Er": -0.93, "Si": -0.56}, "cells": [{"contact_face": "(10-10)", "contact_strains_percent": [4.9, -0.7], "area_angstrom2": 111.9, "formula": "As48Er38In42Si54", "electron_barrier_eV": -0.32, "hole_barrier_eV": 0.57, "interface_energy_J_per_m2": 0.44, "k_mesh": [4, 2, 1], "largest_force_eV_per_angstrom": 0.048, "relaxation_settled": true, "thickest_mixed_layer_angstrom": 2.3, "contact_atoms": 92, "contact_atoms_over_3.6_angstrom_from_the_semiconductors": 66, "structure_from_the_learned_potential": {"lattice_angstrom": [[8.638, 0.0, 0.0], [0.0, 12.957, 0.0], [1.806, -0.827, 40.414]], "species": ["Si", "Si", "Si", "Si", "Si", "Si", "Si", "Er", "Si", "Er", "Er", "Er", "Si", "Si", "Si", "Si", "As", "Er", "Er", "Si", "Er", "Er", "Er", "As", "As", "As", "As", "As", "In", "In", "In", "In", "In", "In", "As", "As", "As", "As", "As", "As", "In", "In", "In", "In", "In", "In", "As", "As", "As", "As", "As", "As", "In", "In", "In", "In", "In", "In", "As", "As", "As", "As", "As", "As", "In", "In", "In", "In", "In", "In", "As", "As", "As", "As", "As", "As", "In", "In", "In", "In", "In", "In", "As", "As", "As", "As", "As", "As", "In", "In", "In", "In", "In", "In", "As", "As", "As", "As", "As", "As", "In", "In", "In", "In", "In", "Er", "In", "Si", "As", "As", "As", "As", "As", "As", "Er", "Er", "Er", "Er", "Si", "Si", "Si", "Si", "Si", "Si", "Si", "Si", "Er", "Er", "Er", "Er", "Er", "Er", "Er", "Er", "Si", "Si", "Si", "Si", "Si", "Si", "Si", "Si", "Er", "Er", "Er", "Er", "Si", "Si", "Si", "Si", "Si", "Si", "Si", "Si", "Si", "Si", "Si", "Si", "Er", "Er", "Er", "Er", "Er", "Er", "Er", "Er", "Si", "Si", "Si", "Si", "Si", "Si", "Si", "Si", "Er", "Er", "Er", "Er", "Si", "Si", "Si", "Si"], "cartesian_positions_angstrom": [[2.386, 12.432, -15.161], [6.711, 12.462, -15.206], [6.725, 5.429, -14.174], [2.392, 5.31, -13.554], [2.362, 2.986, -13.729], [2.417, 10.036, -13.663], [6.698, 3.113, -13.709], [4.501, 7.38, -13.741], [6.702, 9.593, -13.715], [0.214, 0.899, -13.691], [0.319, 7.388, -13.753], [4.543, 0.884, -13.693], [2.372, 12.415, -12.27], [6.724, 12.34, -12.484], [6.75, 7.932, -11.899], [6.685, 1.723, -11.662], [2.472, 8.413, -11.843], [4.529, 3.9, -11.823], [0.167, 4.009, -11.816], [2.346, 1.816, -11.694], [4.668, 10.539, -11.645], [8.78, 10.424, -11.607], [4.674, 7.112, -9.724], [2.417, 5.058, -10.052], [6.535, 4.88, -9.98], [6.52, 12.867, -10.014], [2.208, 12.077, -9.875], [6.648, 9.234, -9.894], [0.06, 8.682, -8.274], [4.396, 12.737, -8.314], [8.808, 4.462, -8.436], [0.028, 12.935, -8.402], [4.358, 4.215, -8.242], [2.65, 9.471, -9.084], [4.321, 2.01, -6.906], [4.348, 6.532, -6.926], [4.293, 10.539, -6.924], [0.039, 2.22, -6.987], [-0.003, 6.508, -6.837], [-0.022, 10.863, -6.794], [6.478, 10.797, -5.344], [6.478, 2.16, -5.344], [6.478, 6.478, -5.344], [2.16, 10.797, -5.344], [2.16, 2.16, -5.344], [2.16, 6.478, -5.344], [6.478, 0.0, -3.818], [6.478, 4.319, -3.818], [6.478, 8.638, -3.818], [2.16, 0.0, -3.818], [2.16, 4.319, -3.818], [2.16, 8.638, -3.818], [0.0, 8.638, -2.29], [0.0, 0.0, -2.29], [0.0, 4.319, -2.29], [4.319, 8.638, -2.29], [4.319, 0.0, -2.29], [4.319, 4.319, -2.29], [0.0, 10.797, -0.764], [0.0, 2.16, -0.764], [0.0, 6.478, -0.764], [4.319, 10.797, -0.764], [4.319, 2.16, -0.764], [4.319, 6.478, -0.764], [2.16, 6.478, 0.764], [2.16, 10.797, 0.764], [2.16, 2.16, 0.764], [6.478, 6.478, 0.764], [6.478, 10.797, 0.764], [6.478, 2.16, 0.764], [2.16, 8.638, 2.29], [2.16, 0.0, 2.29], [2.16, 4.319, 2.29], [6.478, 8.638, 2.29], [6.478, 0.0, 2.29], [6.478, 4.319, 2.29], [4.319, 4.319, 3.818], [4.319, 8.638, 3.818], [4.319, 0.0, 3.818], [0.0, 4.319, 3.818], [0.0, 8.638, 3.818], [0.0, 0.0, 3.818], [4.319, 6.478, 5.344], [4.319, 10.797, 5.344], [4.319, 2.16, 5.344], [0.0, 6.478, 5.344], [0.0, 10.797, 5.344], [0.0, 2.16, 5.344], [6.473, 1.999, 6.89], [6.473, 6.478, 6.893], [6.472, 10.974, 6.889], [2.168, 2.103, 6.837], [2.142, 6.474, 6.863], [2.169, 10.866, 6.832], [2.115, 8.7, 8.318], [6.364, 8.734, 8.331], [2.104, 4.258, 8.345], [6.364, 4.227, 8.35], [6.95, 0.009, 8.574], [2.26, 0.006, 8.446], [4.651, 0.026, 9.758], [8.562, 9.024, 9.73], [8.551, 3.958, 9.784], [4.217, 8.753, 9.894], [4.214, 4.225, 9.919], [1.576, 0.023, 11.106], [8.522, 6.503, 11.079], [4.217, 6.5, 11.282], [4.084, 10.894, 11.58], [4.094, 2.085, 11.625], [8.514, 10.76, 11.746], [8.512, 2.223, 11.838], [6.228, 6.547, 12.574], [2.194, 6.53, 12.578], [6.295, 3.536, 13.105], [2.068, 3.592, 13.125], [6.299, 9.568, 13.111], [2.056, 9.474, 13.124], [8.522, 11.024, 14.854], [4.189, 11.033, 14.866], [8.505, 4.483, 15.002], [4.197, 4.463, 15.033], [8.519, 2.097, 15.002], [4.199, 2.084, 15.038], [8.508, 8.631, 15.111], [4.193, 8.656, 15.132], [6.363, 0.1, 15.282], [6.344, 6.593, 15.373], [2.032, 0.11, 15.35], [2.042, 6.59, 15.386], [6.355, 9.828, 16.957], [6.354, 3.32, 16.962], [2.035, 9.831, 16.95], [2.037, 3.323, 16.96], [8.507, 11.916, 17.097], [8.51, 5.465, 17.141], [4.203, 11.925, 17.094], [4.196, 5.463, 17.159], [8.515, 1.309, 17.363], [8.517, 7.85, 17.437], [4.204, 1.327, 17.377], [4.2, 7.851, 17.46], [6.337, -0.018, 18.984], [6.345, 6.42, 19.03], [2.055, -0.022, 18.982], [2.046, 6.42, 19.03], [8.518, 10.432, 18.993], [8.516, 3.966, 19.008], [4.2, 10.407, 18.983], [4.201, 3.965, 19.031], [8.517, 1.457, 20.333], [8.517, 7.816, 20.544], [4.198, 1.355, 20.651], [4.198, 7.794, 20.53], [8.514, 12.03, 20.832], [8.515, 5.443, 20.926], [4.196, 11.948, 20.847], [4.198, 5.398, 21.008], [6.379, 3.338, 20.975], [6.365, 9.803, 20.968], [2.014, 3.338, 20.973], [2.03, 9.803, 20.969], [6.324, 0.09, 22.77], [6.336, 6.528, 22.783], [2.067, 0.087, 22.77], [2.062, 6.527, 22.784], [8.516, 2.188, 22.692], [8.517, 8.574, 22.83], [4.197, 2.5, 22.818], [4.196, 8.604, 22.774], [8.517, 4.56, 23.226], [8.521, 10.921, 22.909], [4.201, 5.222, 24.508], [4.198, 10.913, 22.955], [6.352, 3.226, 24.787], [6.388, 9.665, 24.717], [2.036, 3.226, 24.775], [2.009, 9.653, 24.738], [8.514, 1.022, 24.728], [8.527, 7.181, 24.794], [4.193, 0.998, 24.666], [4.214, 7.575, 24.865]]}, "structure_relaxed_in_r2scan": {"lattice_angstrom": [[8.638, 0.0, 0.0], [0.0, 12.957, 0.0], [1.836, -0.751, 40.203]], "species": ["Si", "Si", "Si", "Si", "Si", "Si", "Si", "Er", "Si", "Er", "Er", "Er", "Si", "Si", "Si", "Si", "As", "Er", "Er", "Si", "Er", "Er", "Er", "As", "As", "As", "As", "As", "In", "In", "In", "In", "In", "In", "As", "As", "As", "As", "As", "As", "In", "In", "In", "In", "In", "In", "As", "As", "As", "As", "As", "As", "In", "In", "In", "In", "In", "In", "As", "As", "As", "As", "As", "As", "In", "In", "In", "In", "In", "In", "As", "As", "As", "As", "As", "As", "In", "In", "In", "In", "In", "In", "As", "As", "As", "As", "As", "As", "In", "In", "In", "In", "In", "In", "As", "As", "As", "As", "As", "As", "In", "In", "In", "In", "In", "Er", "In", "Si", "As", "As", "As", "As", "As", "As", "Er", "Er", "Er", "Er", "Si", "Si", "Si", "Si", "Si", "Si", "Si", "Si", "Er", "Er", "Er", "Er", "Er", "Er", "Er", "Er", "Si", "Si", "Si", "Si", "Si", "Si", "Si", "Si", "Er", "Er", "Er", "Er", "Si", "Si", "Si", "Si", "Si", "Si", "Si", "Si", "Si", "Si", "Si", "Si", "Er", "Er", "Er", "Er", "Er", "Er", "Er", "Er", "Si", "Si", "Si", "Si", "Si", "Si", "Si", "Si", "Er", "Er", "Er", "Er", "Si", "Si", "Si", "Si"], "cartesian_positions_angstrom": [[2.364, 12.412, -15.112], [6.689, 12.408, -15.148], [6.718, 5.353, -13.822], [2.375, 5.252, -13.462], [2.337, 2.934, -13.652], [2.399, 9.973, -13.637], [6.654, 3.043, -13.636], [4.433, 7.306, -13.721], [6.683, 9.509, -13.686], [0.212, 0.857, -13.68], [0.328, 7.31, -13.724], [4.532, 0.856, -13.696], [2.351, 12.362, -12.29], [6.713, 12.27, -12.467], [6.686, 7.879, -11.908], [6.751, 1.652, -11.671], [2.4, 8.36, -11.848], [4.502, 3.819, -11.775], [0.176, 3.911, -11.778], [2.365, 1.732, -11.65], [4.619, 10.432, -11.693], [8.778, 10.296, -11.62], [4.641, 7.059, -9.774], [2.423, 5.005, -10.02], [6.501, 4.798, -9.95], [6.49, 12.879, -9.995], [2.193, 11.958, -9.879], [6.607, 9.177, -9.899], [0.214, 8.698, -8.414], [4.32, 12.787, -8.349], [8.797, 4.494, -8.412], [0.043, 12.9, -8.41], [4.369, 4.245, -8.211], [2.902, 9.428, -9.001], [4.315, 2.035, -6.883], [4.35, 6.595, -6.93], [4.302, 10.634, -6.859], [0.039, 2.211, -6.986], [0.002, 6.569, -6.845], [-0.029, 10.819, -6.796], [6.478, 10.797, -5.344], [6.478, 2.16, -5.344], [6.478, 6.478, -5.344], [2.16, 10.797, -5.344], [2.16, 2.16, -5.344], [2.16, 6.478, -5.344], [6.478, 0.0, -3.818], [6.478, 4.319, -3.818], [6.478, 8.638, -3.818], [2.16, 0.0, -3.818], [2.16, 4.319, -3.818], [2.16, 8.638, -3.818], [0.0, 8.638, -2.29], [0.0, 0.0, -2.29], [0.0, 4.319, -2.29], [4.319, 8.638, -2.29], [4.319, 0.0, -2.29], [4.319, 4.319, -2.29], [0.0, 10.797, -0.764], [0.0, 2.16, -0.764], [0.0, 6.478, -0.764], [4.319, 10.797, -0.764], [4.319, 2.16, -0.764], [4.319, 6.478, -0.764], [2.16, 6.478, 0.764], [2.16, 10.797, 0.764], [2.16, 2.16, 0.764], [6.478, 6.478, 0.764], [6.478, 10.797, 0.764], [6.478, 2.16, 0.764], [2.16, 8.638, 2.29], [2.16, 0.0, 2.29], [2.16, 4.319, 2.29], [6.478, 8.638, 2.29], [6.478, 0.0, 2.29], [6.478, 4.319, 2.29], [4.319, 4.319, 3.818], [4.319, 8.638, 3.818], [4.319, 0.0, 3.818], [0.0, 4.319, 3.818], [0.0, 8.638, 3.818], [0.0, 0.0, 3.818], [4.319, 6.478, 5.344], [4.319, 10.797, 5.344], [4.319, 2.16, 5.344], [0.0, 6.478, 5.344], [0.0, 10.797, 5.344], [0.0, 2.16, 5.344], [6.465, 2.075, 6.892], [6.478, 6.481, 6.861], [6.465, 10.899, 6.891], [2.172, 2.082, 6.886], [2.156, 6.482, 6.857], [2.172, 10.892, 6.884], [2.191, 8.682, 8.323], [6.379, 8.684, 8.326], [2.188, 4.289, 8.333], [6.381, 4.287, 8.336], [6.526, 0.008, 8.575], [2.166, 0.008, 8.555], [4.334, 0.023, 10.174], [8.604, 8.905, 9.676], [8.603, 4.053, 9.694], [4.278, 8.721, 9.956], [4.277, 4.254, 9.966], [0.031, 0.015, 10.366], [8.576, 6.489, 11.198], [4.263, 6.496, 11.341], [4.254, 10.71, 11.715], [4.257, 2.272, 11.725], [8.567, 10.553, 11.746], [8.571, 2.416, 11.776], [6.278, 6.505, 12.652], [2.239, 6.508, 12.646], [6.373, 3.526, 13.229], [2.121, 3.529, 13.225], [6.38, 9.48, 13.221], [2.113, 9.482, 13.217], [8.55, 11.005, 14.972], [4.231, 11.009, 14.967], [8.552, 4.475, 15.057], [4.232, 4.448, 15.068], [8.546, 2.078, 15.074], [4.227, 2.058, 15.102], [8.55, 8.601, 15.163], [4.23, 8.613, 15.161], [6.379, 0.096, 15.421], [6.368, 6.582, 15.466], [2.072, 0.097, 15.426], [2.084, 6.58, 15.461], [6.385, 9.845, 16.986], [6.373, 3.33, 17.016], [2.061, 9.844, 16.987], [2.072, 3.329, 17.017], [8.536, 11.927, 17.15], [8.541, 5.477, 17.169], [4.218, 11.934, 17.147], [4.221, 5.463, 17.18], [8.538, 1.318, 17.384], [8.541, 7.845, 17.486], [4.219, 1.334, 17.42], [4.22, 7.843, 17.477], [6.341, -0.061, 19.002], [6.36, 6.372, 19.031], [2.092, -0.061, 19.003], [2.076, 6.373, 19.032], [8.54, 10.45, 19.02], [8.536, 3.983, 19.002], [4.221, 10.396, 18.991], [4.218, 4.004, 19.051], [8.535, 1.535, 20.065], [8.535, 7.827, 20.43], [4.216, 1.358, 20.633], [4.216, 7.739, 20.46], [8.534, 12.088, 20.798], [8.532, 5.467, 20.874], [4.213, 11.955, 20.819], [4.214, 5.347, 21.074], [6.42, 3.331, 20.951], [6.381, 9.804, 20.966], [2.007, 3.334, 20.949], [2.054, 9.805, 20.968], [6.34, 0.053, 22.721], [6.356, 6.514, 22.698], [2.091, 0.052, 22.726], [2.071, 6.514, 22.701], [8.529, 2.117, 22.553], [8.538, 8.548, 22.733], [4.206, 2.629, 22.741], [4.216, 8.582, 22.672], [8.531, 4.491, 23.049], [8.54, 10.889, 22.815], [4.211, 5.208, 24.399], [4.218, 10.884, 22.864], [6.396, 3.222, 24.665], [6.397, 9.652, 24.57], [2.016, 3.217, 24.654], [2.021, 9.642, 24.588], [8.543, 1.02, 24.608], [8.524, 7.143, 24.683], [4.219, 1.06, 24.527], [4.211, 7.566, 24.745]]}}, {"contact_face": "(10-10)", "contact_strains_percent": [-1.1, -6.4], "area_angstrom2": 74.6, "formula": "As32Er24In28Si29", "electron_barrier_eV": -0.75, "hole_barrier_eV": 1.0, "interface_energy_J_per_m2": -0.12, "rough_electron_barriers_at_the_semiconductors_upper_and_lower_faces_from_the_field_in_its_middle_eV": [-0.69, -0.81], "k_mesh": [4, 2, 1], "largest_force_eV_per_angstrom": 0.106, "relaxation_settled": true, "thickest_mixed_layer_angstrom": 0.7, "contact_atoms": 53, "contact_atoms_over_3.6_angstrom_from_the_semiconductors": 32, "structure_from_the_learned_potential": {"lattice_angstrom": [[4.319, 4.319, 0.0], [-8.638, 8.638, 0.0], [2.458, 1.571, 36.937]], "species": ["Er", "Er", "Er", "Si", "Si", "Si", "Si", "Si", "Si", "Er", "Er", "Si", "Er", "Er", "As", "As", "As", "As", "In", "In", "In", "In", "As", "As", "As", "As", "In", "In", "In", "In", "As", "As", "As", "As", "In", "In", "In", "In", "As", "As", "As", "As", "In", "In", "In", "In", "As", "As", "As", "As", "In", "In", "In", "In", "As", "As", "As", "As", "In", "In", "In", "In", "As", "As", "As", "As", "In", "In", "In", "In", "As", "As", "Si", "As", "As", "Er", "Er", "Er", "Er", "Er", "Si", "Si", "Si", "Si", "Si", "Si", "Er", "Er", "Er", "Er", "Er", "Er", "Si", "Si", "Si", "Si", "Si", "Si", "Er", "Er", "Er", "Si", "Si", "Si", "Si", "Si", "Si", "Si", "Si", "Si", "Er", "Er", "Er"], "cartesian_positions_angstrom": [[-4.052, 10.69, -14.069], [-1.292, 7.839, -13.729], [1.678, 4.837, -13.588], [-5.637, 6.343, -13.614], [0.164, 0.384, -13.386], [1.8, 1.998, -13.383], [-4.113, 8.028, -13.396], [-2.837, 3.339, -13.15], [-1.157, 5.028, -13.121], [-3.598, 5.837, -11.636], [-0.455, 2.566, -11.516], [-2.39, 10.679, -11.522], [-5.243, 10.867, -11.013], [0.075, 6.486, -10.787], [1.962, 4.484, -10.263], [-1.96, 8.536, -10.342], [-6.577, 8.469, -10.192], [-2.083, 4.293, -9.816], [-4.296, 8.594, -8.606], [-0.024, -0.016, -8.481], [-4.338, 4.415, -8.324], [0.064, 4.278, -8.244], [0.012, 2.076, -6.893], [0.001, 6.517, -6.89], [-4.318, 6.572, -6.91], [-4.341, 10.746, -6.99], [-6.478, 6.478, -5.344], [2.16, 2.16, -5.344], [-2.16, 2.16, -5.344], [-2.16, 6.478, -5.344], [-6.478, 8.638, -3.818], [2.16, 4.319, -3.818], [-2.16, 4.319, -3.818], [-2.16, 8.638, -3.818], [-4.319, 4.319, -2.29], [-4.319, 8.638, -2.29], [4.319, 4.319, -2.29], [0.0, 4.319, -2.29], [-4.319, 6.478, -0.764], [-4.319, 10.797, -0.764], [0.0, 2.16, -0.764], [0.0, 6.478, -0.764], [-2.16, 2.16, 0.764], [-2.16, 6.478, 0.764], [-6.478, 6.478, 0.764], [2.16, 2.16, 0.764], [-2.16, 4.319, 2.29], [-2.16, 8.638, 2.29], [-6.478, 8.638, 2.29], [2.16, 4.319, 2.29], [4.319, 4.319, 3.818], [0.0, 4.319, 3.818], [0.0, 8.638, 3.818], [-4.319, 8.638, 3.818], [0.0, 2.16, 5.344], [0.0, 6.478, 5.344], [-4.319, 6.478, 5.344], [-4.319, 10.797, 5.344], [-6.46, 6.45, 6.885], [2.168, 2.112, 6.795], [2.148, 6.561, 6.81], [-2.177, 6.496, 6.906], [2.126, 4.328, 8.213], [-6.44, 8.661, 8.408], [-2.214, 4.301, 8.467], [-2.14, 8.644, 8.547], [-0.086, 0.174, 9.697], [0.07, 4.282, 9.797], [-4.331, 8.931, 9.995], [-0.001, 8.212, 10.077], [-0.023, 2.146, 11.603], [-4.612, 11.218, 11.496], [0.198, 6.057, 11.65], [-4.455, 7.68, 12.379], [-4.322, 5.278, 12.487], [-1.954, 3.756, 12.626], [-6.986, 9.016, 12.735], [2.019, 4.216, 13.124], [-1.422, 7.266, 13.579], [-3.569, 9.979, 13.744], [-0.4, 4.891, 15.0], [-6.053, 10.643, 15.108], [1.263, 6.56, 14.999], [-4.373, 12.334, 15.076], [-1.582, 9.398, 15.57], [-3.198, 7.795, 15.731], [-3.155, 5.012, 15.702], [-0.225, 2.137, 15.529], [-5.93, 7.884, 15.839], [-3.82, 10.078, 17.428], [1.932, 4.307, 17.127], [-0.924, 7.164, 17.407], [-0.926, 10.018, 17.705], [-3.934, 12.917, 17.47], [1.878, 7.073, 17.412], [-3.646, 7.33, 18.092], [-6.615, 10.211, 17.58], [-0.829, 4.383, 17.452], [-6.145, 7.887, 19.414], [-0.302, 2.147, 19.397], [-3.064, 4.841, 19.461], [-2.034, 8.917, 19.475], [-5.113, 11.813, 19.414], [0.905, 6.045, 19.448], [-3.67, 7.312, 20.891], [-6.624, 10.24, 21.142], [-0.819, 4.395, 21.39], [-0.945, 9.995, 21.286], [-3.946, 12.934, 21.287], [1.893, 7.088, 21.465], [-3.823, 10.087, 21.45], [1.934, 4.314, 21.671], [-0.922, 7.175, 21.552]]}, "structure_relaxed_in_r2scan": {"lattice_angstrom": [[4.319, 4.319, 0.0], [-8.638, 8.638, 0.0], [2.258, 1.66, 36.588]], "species": ["Er", "Er", "Er", "Si", "Si", "Si", "Si", "Si", "Si", "Er", "Er", "Si", "Er", "Er", "As", "As", "As", "As", "In", "In", "In", "In", "As", "As", "As", "As", "In", "In", "In", "In", "As", "As", "As", "As", "In", "In", "In", "In", "As", "As", "As", "As", "In", "In", "In", "In", "As", "As", "As", "As", "In", "In", "In", "In", "As", "As", "As", "As", "In", "In", "In", "In", "As", "As", "As", "As", "In", "In", "In", "In", "As", "As", "Si", "As", "As", "Er", "Er", "Er", "Er", "Er", "Si", "Si", "Si", "Si", "Si", "Si", "Er", "Er", "Er", "Er", "Er", "Er", "Si", "Si", "Si", "Si", "Si", "Si", "Er", "Er", "Er", "Si", "Si", "Si", "Si", "Si", "Si", "Si", "Si", "Si", "Er", "Er", "Er"], "cartesian_positions_angstrom": [[-3.882, 10.595, -13.918], [-1.136, 7.775, -13.552], [1.854, 4.742, -13.469], [-5.476, 6.256, -13.49], [0.322, 0.279, -13.222], [2.002, 1.889, -13.188], [-3.957, 7.932, -13.25], [-2.659, 3.24, -13.098], [-0.991, 4.924, -12.998], [-3.487, 5.768, -11.474], [-0.285, 2.466, -11.313], [-2.064, 10.613, -11.29], [-4.923, 11.001, -10.818], [0.245, 6.373, -10.685], [2.074, 4.442, -10.184], [-1.634, 8.313, -10.565], [-7.107, 9.087, -10.365], [-1.982, 4.194, -9.765], [-4.418, 8.393, -9.062], [0.061, -0.021, -8.264], [-4.323, 4.393, -8.325], [0.17, 4.232, -8.224], [-0.001, 2.111, -6.781], [0.011, 6.487, -6.88], [-4.344, 6.603, -6.936], [-4.34, 10.622, -6.988], [-6.478, 6.478, -5.344], [2.16, 2.16, -5.344], [-2.16, 2.16, -5.344], [-2.16, 6.478, -5.344], [-6.478, 8.638, -3.818], [2.16, 4.319, -3.818], [-2.16, 4.319, -3.818], [-2.16, 8.638, -3.818], [-4.319, 4.319, -2.29], [-4.319, 8.638, -2.29], [4.319, 4.319, -2.29], [0.0, 4.319, -2.29], [-4.319, 6.478, -0.764], [-4.319, 10.797, -0.764], [0.0, 2.16, -0.764], [0.0, 6.478, -0.764], [-2.16, 2.16, 0.764], [-2.16, 6.478, 0.764], [-6.478, 6.478, 0.764], [2.16, 2.16, 0.764], [-2.16, 4.319, 2.29], [-2.16, 8.638, 2.29], [-6.478, 8.638, 2.29], [2.16, 4.319, 2.29], [4.319, 4.319, 3.818], [0.0, 4.319, 3.818], [0.0, 8.638, 3.818], [-4.319, 8.638, 3.818], [0.0, 2.16, 5.344], [0.0, 6.478, 5.344], [-4.319, 6.478, 5.344], [-4.319, 10.797, 5.344], [-6.459, 6.438, 6.907], [2.167, 2.109, 6.83], [2.152, 6.57, 6.852], [-2.173, 6.482, 6.942], [2.15, 4.331, 8.241], [-6.431, 8.637, 8.398], [-2.178, 4.307, 8.51], [-2.092, 8.636, 8.55], [-0.056, 0.145, 9.748], [0.117, 4.306, 9.881], [-4.305, 8.914, 9.998], [0.032, 8.161, 10.157], [0.047, 2.125, 11.589], [-4.633, 11.177, 11.503], [0.272, 6.033, 11.78], [-4.445, 7.671, 12.336], [-4.212, 5.263, 12.52], [-1.877, 3.731, 12.661], [-7.034, 8.926, 12.811], [2.013, 4.133, 13.212], [-1.511, 7.298, 13.517], [-3.74, 9.978, 13.8], [-0.426, 4.899, 14.959], [-6.11, 10.647, 15.19], [1.249, 6.567, 14.973], [-4.429, 12.344, 15.098], [-1.624, 9.43, 15.426], [-3.254, 7.806, 15.654], [-3.193, 5.044, 15.678], [-0.241, 2.146, 15.626], [-5.986, 7.89, 15.889], [-3.865, 10.082, 17.367], [1.891, 4.319, 17.122], [-0.963, 7.176, 17.287], [-0.973, 10.015, 17.587], [-3.957, 12.927, 17.431], [1.83, 7.089, 17.319], [-3.683, 7.322, 17.988], [-6.653, 10.217, 17.675], [-0.879, 4.395, 17.439], [-6.173, 7.837, 19.319], [-0.392, 2.094, 19.305], [-3.155, 4.851, 19.336], [-2.056, 8.929, 19.351], [-5.026, 11.916, 19.317], [0.914, 6.146, 19.332], [-3.683, 7.31, 20.761], [-6.654, 10.25, 20.952], [-0.849, 4.401, 21.12], [-0.969, 9.994, 21.136], [-3.959, 12.947, 21.184], [1.858, 7.119, 21.32], [-3.86, 10.102, 21.311], [1.894, 4.325, 21.511], [-0.941, 7.172, 21.429]]}}], "notes_on_the_results": {"notes": ["in cells 1 and 2 the two interfaces together are rich in the semiconductor's anions, as the search could choose among a face's endings and add atoms; a real contact with fewer to draw on could have another barrier", "at electron barriers under 0.11 eV the Fermi level is inside r²SCAN's own conduction band, whose electrons may hold the barrier up", "in 1 of its 2 cells the two crystals have mixed, so the interface isn't abrupt: the barrier there is that of the mixed layer found, and not of the contact's own crystal and face, and the interface energy includes the heat of that reaction, as far as this thin cell and short search let it go", "the search could add or remove atoms at the chemical potentials given, as if from a reservoir, and the interface energy includes what that gained; had the two crystals been their only source, with pure elements left over, the same cells would give 0.84 J/m², or less if those elements reacted in turn"]}, "run_times": ["structure search with the learned potential PET-MAD, 2 runs (113 to 182 atoms): 994 to 1,069 s each on 16 vCPUs (AMD EPYC).", "r²SCAN relaxation in our DFT code (182 atoms): 390 s on 60 vCPUs (Intel Xeon).", "r²SCAN single point in our DFT code (182 atoms): 522 s on 60 vCPUs (Intel Xeon).", "r²SCAN relaxation in our DFT code (113 atoms): 325 s on 16 vCPUs (AMD EPYC).", "r²SCAN single point in our DFT code (113 atoms): 107 s on 16 vCPUs (AMD EPYC)."]}